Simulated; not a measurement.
{"formula": "Ca3Rh2Bi3", "space_group": "Cmcm", "property": "orbital make-up of the electronic states", "method": {"name": "r²SCAN+rVV10, with Löwdin's projections of the states", "program": "our DFT code", "known_error": "In our tests on 61 crystals, our DFT code and VASP agreed within 0.05 eV on a centre and 1 point on a share nine times in ten, but another choice of orbitals often changes a share by 10 to 60% of itself, and typically moves a centre by 0.1 eV, or by 0.3 for an early metal's d and 0.7 for a metal's p."}, "notes": ["Our DFT code projects the states on free atoms' orbitals, made orthogonal by Löwdin's method, and our own script averages over energy, so counts and shares are approximate.", "A shell's centre is the mean energy of the middle 80% of its filled states, over all its element's atoms, and its marks are the means around their 10% and 90% points. Its count includes its share of the bonds, so a formally empty shell has one too.", "Energies are from the Fermi level, and states are counted down to −12 eV, or −17 for Bi 6s and Bi 6p. A shell may have gaps between its marks, so its centre is a mean and needn't be a level. Weight in a distant band can pull a mark far out, and the centre too.", "Densities of states are of both spins, and are converged to about 5%, except beside narrow peaks and in dips. Those at the Fermi level are averaged over about 0.1 eV, so beside a steep edge they take in its tail.", "The rest of the states lies in shells that aren't named, such as most elements' outer s, or in no orbital, as between the atoms. Most metals' empty p shells aren't projected on, so their neighbours' counts and shares take in part of that weight.", "The empty d shell of Ca is projected on for the shares, and not for the counts.", "The d shell of Ca is wide enough to take in part of the neighbours' states, so its weight at the Fermi level can be too high.", "These states are calculated without spin–orbit coupling, which would split Bi 6p."], "structure": {"cell": {"a": 4.655, "b": 11.233, "c": 15.376}, "sites": [["Ca", "4c", 0, 0.1476, 0.25], ["Ca", "8f", 0, 0.4231, 0.1105], ["Rh", "8f", 0, 0.2926, 0.6037], ["Bi", "4c", 0, 0.8494, 0.25], ["Bi", "8f", 0, 0.1344, 0.0365]], "relaxed_in": "r²SCAN+rVV10", "starting_structure": "a calculated one from the Alexandria database"}, "values": {"filled_shells": {"Rh 4d": {"electrons_per_atom": 8.7, "centre_eV": -2.08, "lower_mark_eV": -3.7, "upper_mark_eV": -0.8}, "Bi 6s": {"electrons_per_atom": 1.8, "centre_eV": -11.27, "lower_mark_eV": -12.2, "upper_mark_eV": -8.1}, "Bi 6p": {"electrons_per_atom": 4.0, "centre_eV": -2.97, "lower_mark_eV": -4.7, "upper_mark_eV": -0.7}}, "states_at_the_fermi_level_per_eV_per_atom": 0.46, "mean_states_per_eV_per_atom_in_ranges_from_the_fermi_level": {"−1.5 to 0 eV": 0.73, "−0.3 to 0 eV": 0.52, "0 to 0.3 eV": 0.47, "0 to 1.5 eV": 0.39}, "shares_at_the_fermi_level_percent": {"Rh 4d": 36, "Bi 6p": 31, "Ca 3d": 22, "Bi 6s": 2, "the rest": 8}, "states_at_the_fermi_level_per_eV_per_atom_of_its_element": {"Ca 3d": 0.28, "Rh 4d": 0.67, "Bi 6s": 0.026, "Bi 6p": 0.39}}, "ground_state": {"method": "r²SCAN+rVV10", "program": "our DFT code", "energy_above_hull_meV_per_atom": 40, "magnetic_order": "none"}, "notes_on_the_results": {"notes": ["Within 1.5 eV of the Fermi level the density of states, per eV and atom and averaged over about 0.1 eV, is highest (1.24) at the lower end of that range. Within 1.5 eV of the Fermi level it is lowest (0.30) at +0.65 eV."]}, "run_times": {"this_property": ["Our DFT code, r²SCAN+rVV10 single point with density of states, 2 runs (16 atoms, 192 k-points, 1,125-point k-mesh for the density of states): 93 s to 1.8 min each on 16 vCPUs.", "Of these, the runs added for the analysis of the shells (methods run: r²SCAN+rVV10) used 25 vCPU-minutes.", "Of these, the runs added for the analysis of the Fermi level (methods run: r²SCAN+rVV10) used 29 vCPU-minutes.", "A calculation may also rest on runs that weren't added for it."]}}